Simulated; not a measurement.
{"material": "Au₃Zn on AlN(000-1)", "family": "contacts to nitride semiconductors", "design": {"semiconductor": "AlN", "face": "(000-1)", "contact": "Au3Zn"}, "name": "Au₃Zn on AlN(000-1)", "semiconductor": "AlN", "semiconductor_face": "(000-1)", "contact": "Au3Zn", "contact_structure": "relaxed from COD 1510522", "contact_space_group": "Cmce", "spin": "none, so any magnetic order is left out", "terminating_element": null, "segregated_element": null, "method": "Periodic cells of alternating semiconductor and contact, each with two interfaces and its own orientation of the contact, which takes the strain. The learned potential PET-MAD chose each cell's endings and arrangement. Our DFT code then relaxed all but the semiconductor's middle in r²SCAN (PAW, 480 eV). A barrier joins r²SCAN's Fermi level to the bulk's HSE06 band edges through the electrostatic potential in that middle, with spin–orbit coupling in the valence edge. It is the named face's, and the interface energy is the mean of that face's and the opposite one's. The interface energy is against the bulk semiconductor and the strained contact, whose strain energy is the learned potential's, at the chemical potentials given, which are in the middle of any range that is left free, and against the pure element for any added atoms. That with no reservoir has each cell at the potentials that favour it least, of those that the two crystals allow. A relaxation has settled once its forces are under 0.12 eV/Å and the next step promises under 0.03 eV, or once they are under 0.35 eV/Å and two steps have gained under 0.03 eV.", "check_against_measurements": {"summary": "This method failed its comparison with measurements on such contacts. Against published electron barriers of 13 contacts on GaN and AlN, it was 1.16 eV off (root mean square), though studies of n-type and p-type layers differ by more than that among themselves. Within one study, the difference between two contacts was 1.00 eV off, which is worse than the 0.42 eV of predicting none. AlGaN₂, BN, most compounds and interface energies are unchecked. That comparison came before the search was made to favour stoichiometric faces, and a rerun of most of its cases was still worse than predicting none. The calculated gaps of GaN and AlN are 3.15 and 5.61 eV, against a measured 3.43 (Liu et al., MRS Proceedings) and 6.02 (Physical Review B 82, 075208, 2010). So these values are this method's, and aren't known to be a real contact's.", "properties": {}}, "notes": ["on this polar face the barrier is rough, as the potential's slope in the semiconductor's middle is followed in a straight line to the face", "every interface is clean and at 0 K; the search lets the outer 3 to 4 Å of each crystal mix, which for a reactive metal can take up most or all of the contact, as that may be only 11 Å thick", "the search is short and can miss the lowest arrangement, and the barriers have no image lowering or band bending", "the k-mesh is shifted to leave out the zone's centre, so states at a band's very edge aren't sampled; a negative barrier means that the Fermi level lies in the band, and its size is rough", "VASP supplied the band edges' small steps from the k-mesh to the true extrema, and the spin–orbit shift", "in choosing the cells, any more or less N than a stoichiometric face has was priced at whichever end of the semiconductor's range of chemical potentials favours it least", "the search could add or remove outer atoms, so the element that meets the contact needn't be the one that usually ends this face"], "electron_barrier_eV": 3.31, "hole_barrier_eV": 2.3, "hse06_band_gap_eV": 5.61, "interface_energy_J_per_m2": 1.48, "interface_energy_with_no_reservoir_J_per_m2": 1.59, "values_are": "means over the cells", "cells_without_a_result": 0, "barrier_standard_error_eV": 0.16, "barrier_standard_error_is": "from the 0.27 eV by which such a contact's cells usually scatter", "chemical_potentials_against_the_elements_eV": {"Al": -1.63, "N": -1.63, "Au": -0.1, "Zn": -0.31}, "cells": [{"contact_face": "(310)", "contact_strains_percent": [4.5, -4.8], "area_angstrom2": 66.8, "formula": "Al72Au41N72Zn16", "electron_barrier_eV": 3.37, "hole_barrier_eV": 2.24, "interface_energy_J_per_m2": 1.52, "rough_electron_barrier_at_the_opposite_face_eV": 2.29, "k_mesh": [6, 2, 1], "largest_force_eV_per_angstrom": 0.093, "relaxation_settled": true, "thickest_mixed_layer_angstrom": 0.0, "contact_atoms": 57, "contact_atoms_over_3.6_angstrom_from_the_semiconductors": 39, "structure_from_the_learned_potential": {"lattice_angstrom": [[4.659, 2.69, 0.0], [-6.212, 10.759, 0.0], [4.286, -2.545, 37.28]], "species": ["Zn", "Au", "Au", "Au", "Zn", "Zn", "Zn", "Au", "Au", "Au", "Au", "Au", "Au", "Au", "Au", "Al", "Al", "Al", "Al", "Al", "Al", "Al", "Al", "N", "N", "N", "N", "N", "N", "N", "N", "Al", "Al", "Al", "Al", "Al", "Al", "Al", "Al", "N", "N", "N", "N", "N", "N", "N", "N", "Al", "Al", "Al", "Al", "Al", "Al", "Al", "Al", "N", "N", "N", "N", "N", "N", "N", "N", "Al", "Al", "Al", "Al", "Al", "Al", "Al", "Al", "N", "N", "N", "N", "N", "N", "N", "N", "Al", "Al", "Al", "Al", "Al", "Al", "Al", "Al", "N", "N", "N", "N", "N", "N", "N", "N", "Al", "Al", "Al", "Al", "Al", "Al", "Al", "Al", "N", "N", "N", "N", "N", "N", "N", "N", "Al", "Al", "Al", "Al", "Al", "Al", "Al", "Al", "N", "N", "N", "N", "N", "N", "N", "N", "Al", "Al", "Al", "Al", "Al", "Al", "Al", "Al", "N", "N", "N", "N", "N", "N", "N", "N", "Al", "Al", "Al", "Al", "Al", "Al", "Al", "Al", "N", "N", "N", "N", "N", "N", "N", "N", "Zn", "Zn", "Zn", "Zn", "Zn", "Au", "Au", "Au", "Au", "Au", "Au", "Au", "Au", "Zn", "Au", "Au", "Au", "Au", "Zn", "Au", "Au", "Au", "Au", "Zn", "Au", "Au", "Zn", "Au", "Au", "Au", "Au", "Zn", "Au", "Au", "Zn", "Au", "Au", "Au", "Au", "Zn", "Au", "Au"], "cartesian_positions_angstrom": [[0.659, 2.921, -15.484], [-1.735, 1.762, -15.188], [1.867, 7.024, -15.52], [-0.283, 5.37, -15.143], [-0.373, 8.268, -14.954], [-6.428, 9.288, -13.3], [1.475, 5.312, -13.122], [-4.052, 10.76, -12.692], [-1.977, 14.494, -12.62], [1.756, 2.738, -12.799], [-1.753, 9.251, -12.702], [-3.129, 5.409, -12.792], [-4.147, 7.967, -12.775], [-0.881, 3.816, -12.605], [-0.753, 6.679, -12.558], [0.011, 10.741, -10.272], [-1.551, 8.047, -10.27], [-3.112, 10.739, -10.264], [4.664, 2.741, -10.27], [1.54, 8.057, -10.235], [-0.031, 5.388, -10.258], [1.566, 2.698, -10.218], [-1.518, 2.708, -10.275], [-1.55, 11.679, -9.748], [-3.101, 8.954, -9.665], [-4.646, 11.662, -9.654], [-0.014, 8.952, -9.662], [0.019, 3.603, -9.651], [3.106, 3.613, -9.655], [1.556, 6.253, -9.693], [-1.577, 6.265, -9.637], [-1.554, 11.66, -7.776], [-3.102, 8.963, -7.742], [-4.658, 11.653, -7.731], [-0.01, 8.968, -7.738], [0.007, 3.6, -7.725], [3.106, 3.596, -7.728], [1.554, 6.262, -7.746], [-1.565, 6.273, -7.722], [-0.006, 10.769, -7.196], [-3.096, 10.76, -7.193], [-6.214, 10.749, -7.191], [1.556, 2.686, -7.182], [-1.556, 8.067, -7.175], [-1.544, 2.698, -7.18], [1.537, 8.058, -7.183], [-0.005, 5.393, -7.169], [-4.663, 8.073, -5.27], [-3.101, 10.76, -5.268], [1.544, 8.064, -5.262], [-1.556, 8.074, -5.261], [3.108, 5.379, -5.261], [0.0, 5.381, -5.254], [0.004, -0.001, -5.267], [1.558, 2.689, -5.264], [-1.555, 11.658, -4.693], [1.556, 0.895, -4.696], [-0.005, 8.971, -4.693], [-3.11, 8.969, -4.695], [1.555, 6.273, -4.688], [-1.563, 6.279, -4.696], [3.11, 3.583, -4.692], [0.005, 3.583, -4.692], [-1.553, 11.656, -2.781], [1.553, 0.897, -2.781], [0.0, 8.966, -2.781], [-3.106, 8.966, -2.781], [1.553, 6.276, -2.781], [-1.553, 6.276, -2.781], [3.106, 3.586, -2.781], [0.0, 3.586, -2.781], [-4.659, 8.069, -2.193], [-3.106, 10.759, -2.193], [1.553, 8.069, -2.193], [-1.553, 8.069, -2.193], [3.106, 5.38, -2.193], [0.0, 5.38, -2.193], [0.0, 0.0, -2.193], [1.553, 2.69, -2.193], [-4.659, 8.069, -0.294], [-3.106, 10.759, -0.294], [1.553, 8.069, -0.294], [-1.553, 8.069, -0.294], [3.106, 5.38, -0.294], [0.0, 5.38, -0.294], [0.0, 0.0, -0.294], [1.553, 2.69, -0.294], [-1.553, 11.656, 0.294], [1.553, 0.897, 0.294], [0.0, 8.966, 0.294], [-3.106, 8.966, 0.294], [1.553, 6.276, 0.294], [-1.553, 6.276, 0.294], [3.106, 3.586, 0.294], [0.0, 3.586, 0.294], [-1.553, 11.656, 2.193], [1.553, 0.897, 2.193], [0.0, 8.966, 2.193], [-3.106, 8.966, 2.193], [1.553, 6.276, 2.193], [-1.553, 6.276, 2.193], [3.106, 3.586, 2.193], [0.0, 3.586, 2.193], [-4.659, 8.069, 2.781], [-3.106, 10.759, 2.781], [1.553, 8.069, 2.781], [-1.553, 8.069, 2.781], [3.106, 5.38, 2.781], [0.0, 5.38, 2.781], [0.0, 0.0, 2.781], [1.553, 2.69, 2.781], [-4.66, 8.069, 4.679], [-3.108, 10.754, 4.681], [1.557, 8.069, 4.682], [-1.55, 8.07, 4.68], [3.102, 5.378, 4.678], [0.0, 5.377, 4.681], [0.006, -0.001, 4.683], [1.556, 2.695, 4.683], [-1.557, 11.652, 5.268], [1.556, 0.903, 5.271], [0.004, 8.964, 5.276], [-3.105, 8.958, 5.266], [1.552, 6.274, 5.277], [-1.55, 6.277, 5.278], [3.113, 3.589, 5.275], [-0.008, 3.583, 5.272], [-3.108, 8.966, 7.163], [3.102, 3.592, 7.177], [0.004, 8.966, 7.175], [-4.662, 11.652, 7.174], [0.006, 3.587, 7.175], [-1.549, 11.65, 7.169], [1.552, 6.272, 7.177], [-1.554, 6.282, 7.178], [1.552, 2.688, 7.765], [-6.221, 10.754, 7.75], [-3.104, 10.755, 7.751], [-1.554, 8.077, 7.774], [1.556, 8.062, 7.78], [3.11, 5.39, 7.786], [-0.004, 5.381, 7.777], [-4.651, 8.065, 7.773], [1.548, 2.688, 9.669], [-1.562, 8.082, 9.662], [-3.106, 5.376, 9.666], [-6.211, 10.753, 9.65], [-3.107, 10.76, 9.649], [3.119, 5.373, 9.693], [-4.655, 8.075, 9.668], [0.009, 5.379, 9.672], [1.552, 0.893, 10.169], [-1.553, 6.284, 10.226], [3.106, 3.575, 10.234], [0.002, 3.594, 10.237], [-1.555, 11.649, 10.186], [1.564, 6.278, 10.273], [-0.0, 8.964, 10.247], [-3.109, 8.973, 10.255], [3.141, 3.365, 12.138], [-1.553, 6.266, 12.134], [1.58, 6.202, 12.205], [-0.045, 9.009, 12.162], [-3.201, 9.235, 12.195], [-4.77, 11.578, 12.341], [0.274, 3.759, 12.435], [-1.644, 11.556, 12.357], [-3.171, 7.3, 13.961], [-0.074, 7.072, 14.088], [-1.868, 4.814, 14.19], [4.121, 3.666, 14.407], [-1.37, 9.429, 14.334], [1.594, 2.435, 14.361], [-4.552, 9.721, 14.466], [-2.623, 11.726, 14.966], [-0.299, 3.401, 15.989], [1.663, 4.981, 14.604], [-1.16, 5.864, 16.532], [1.158, 7.186, 16.743], [-4.058, 7.318, 16.61], [-1.544, 8.371, 17.02], [-3.752, 10.096, 17.144], [-1.487, 11.513, 17.324], [2.152, 2.267, 17.066], [-0.046, 0.716, 17.171], [2.494, 5.01, 17.358], [0.238, 4.669, 18.488], [-2.432, 6.255, 18.889], [0.085, 7.242, 19.477], [-0.53, 9.972, 19.331], [-2.948, 8.774, 19.548], [-5.403, 10.217, 19.666], [-3.003, 11.43, 19.613], [0.368, 2.172, 19.396], [2.702, 3.461, 19.596], [-1.896, 3.543, 19.891], [1.552, 4.602, 22.041], [-1.071, 5.602, 21.68], [1.169, 7.178, 21.962], [-1.201, 8.466, 21.924], [-3.542, 7.133, 21.718]]}, "structure_relaxed_in_r2scan": {"lattice_angstrom": [[4.659, 2.69, 0.0], [-6.212, 10.759, 0.0], [4.291, -2.376, 37.216]], "species": ["Zn", "Au", "Au", "Au", "Zn", "Zn", "Zn", "Au", "Au", "Au", "Au", "Au", "Au", "Au", "Au", "Al", "Al", "Al", "Al", "Al", "Al", "Al", "Al", "N", "N", "N", "N", "N", "N", "N", "N", "Al", "Al", "Al", "Al", "Al", "Al", "Al", "Al", "N", "N", "N", "N", "N", "N", "N", "N", "Al", "Al", "Al", "Al", "Al", "Al", "Al", "Al", "N", "N", "N", "N", "N", "N", "N", "N", "Al", "Al", "Al", "Al", "Al", "Al", "Al", "Al", "N", "N", "N", "N", "N", "N", "N", "N", "Al", "Al", "Al", "Al", "Al", "Al", "Al", "Al", "N", "N", "N", "N", "N", "N", "N", "N", "Al", "Al", "Al", "Al", "Al", "Al", "Al", "Al", "N", "N", "N", "N", "N", "N", "N", "N", "Al", "Al", "Al", "Al", "Al", "Al", "Al", "Al", "N", "N", "N", "N", "N", "N", "N", "N", "Al", "Al", "Al", "Al", "Al", "Al", "Al", "Al", "N", "N", "N", "N", "N", "N", "N", "N", "Al", "Al", "Al", "Al", "Al", "Al", "Al", "Al", "N", "N", "N", "N", "N", "N", "N", "N", "Zn", "Zn", "Zn", "Zn", "Zn", "Au", "Au", "Au", "Au", "Au", "Au", "Au", "Au", "Zn", "Au", "Au", "Au", "Au", "Zn", "Au", "Au", "Au", "Au", "Zn", "Au", "Au", "Zn", "Au", "Au", "Au", "Au", "Zn", "Au", "Au", "Zn", "Au", "Au", "Au", "Au", "Zn", "Au", "Au"], "cartesian_positions_angstrom": [[0.701, 2.828, -15.473], [-1.708, 1.66, -15.14], [1.916, 6.937, -15.554], [-0.237, 5.284, -15.212], [-0.253, 8.227, -14.932], [-6.287, 9.226, -13.226], [1.475, 5.294, -13.134], [-3.89, 10.789, -12.714], [-1.87, 14.391, -12.623], [1.792, 2.754, -12.777], [-1.654, 9.145, -12.697], [-3.115, 5.355, -12.787], [-4.086, 7.949, -12.74], [-0.883, 3.677, -12.63], [-0.704, 6.554, -12.546], [0.003, 10.751, -10.285], [-1.558, 8.073, -10.281], [-3.125, 10.754, -10.272], [4.655, 2.74, -10.272], [1.532, 8.068, -10.26], [-0.039, 5.406, -10.253], [1.556, 2.709, -10.245], [-1.53, 2.718, -10.27], [-1.56, 11.678, -9.732], [-3.112, 8.968, -9.658], [-4.657, 11.677, -9.644], [-0.014, 8.965, -9.657], [0.011, 3.614, -9.644], [3.097, 3.62, -9.652], [1.547, 6.266, -9.683], [-1.59, 6.286, -9.631], [-1.557, 11.666, -7.788], [-3.11, 8.97, -7.755], [-4.659, 11.666, -7.744], [-0.01, 8.97, -7.752], [-0.001, 3.6, -7.738], [3.102, 3.601, -7.745], [1.548, 6.278, -7.759], [-1.567, 6.286, -7.733], [-0.011, 10.768, -7.184], [-3.102, 10.768, -7.184], [-6.215, 10.762, -7.182], [1.551, 2.7, -7.166], [-1.561, 8.078, -7.163], [-1.556, 2.702, -7.168], [1.541, 8.069, -7.17], [-0.005, 5.392, -7.168], [-4.665, 8.075, -5.273], [-3.104, 10.764, -5.273], [1.547, 8.071, -5.264], [-1.558, 8.075, -5.262], [3.103, 5.385, -5.263], [-0.002, 5.386, -5.262], [-0.002, 0.0, -5.271], [1.552, 2.694, -5.262], [-1.556, 11.659, -4.686], [1.552, 0.898, -4.69], [-0.003, 8.972, -4.686], [-3.112, 8.971, -4.688], [1.551, 6.279, -4.682], [-1.558, 6.279, -4.686], [3.106, 3.59, -4.687], [-0.001, 3.591, -4.685], [-1.553, 11.656, -2.781], [1.553, 0.897, -2.781], [0.0, 8.966, -2.781], [-3.106, 8.966, -2.781], [1.553, 6.276, -2.781], [-1.553, 6.276, -2.781], [3.106, 3.586, -2.781], [0.0, 3.586, -2.781], [-4.659, 8.069, -2.193], [-3.106, 10.759, -2.193], [1.553, 8.069, -2.193], [-1.553, 8.069, -2.193], [3.106, 5.38, -2.193], [0.0, 5.38, -2.193], [0.0, 0.0, -2.193], [1.553, 2.69, -2.193], [-4.659, 8.069, -0.294], [-3.106, 10.759, -0.294], [1.553, 8.069, -0.294], [-1.553, 8.069, -0.294], [3.106, 5.38, -0.294], [0.0, 5.38, -0.294], [0.0, 0.0, -0.294], [1.553, 2.69, -0.294], [-1.553, 11.656, 0.294], [1.553, 0.897, 0.294], [0.0, 8.966, 0.294], [-3.106, 8.966, 0.294], [1.553, 6.276, 0.294], [-1.553, 6.276, 0.294], [3.106, 3.586, 0.294], [0.0, 3.586, 0.294], [-1.553, 11.656, 2.193], [1.553, 0.897, 2.193], [0.0, 8.966, 2.193], [-3.106, 8.966, 2.193], [1.553, 6.276, 2.193], [-1.553, 6.276, 2.193], [3.106, 3.586, 2.193], [0.0, 3.586, 2.193], [-4.659, 8.069, 2.781], [-3.106, 10.759, 2.781], [1.553, 8.069, 2.781], [-1.553, 8.069, 2.781], [3.106, 5.38, 2.781], [0.0, 5.38, 2.781], [0.0, 0.0, 2.781], [1.553, 2.69, 2.781], [-4.66, 8.067, 4.681], [-3.107, 10.758, 4.685], [1.552, 8.068, 4.685], [-1.554, 8.068, 4.683], [3.104, 5.378, 4.682], [-0.002, 5.379, 4.684], [-0.001, -0.0, 4.685], [1.551, 2.69, 4.685], [-1.551, 11.653, 5.263], [1.551, 0.897, 5.266], [-0.001, 8.964, 5.27], [-3.107, 8.962, 5.265], [1.552, 6.275, 5.271], [-1.555, 6.276, 5.274], [3.103, 3.588, 5.267], [-0.005, 3.588, 5.267], [-3.11, 8.964, 7.166], [3.101, 3.586, 7.171], [-0.004, 8.966, 7.172], [-4.665, 11.654, 7.172], [-0.006, 3.586, 7.17], [-1.553, 11.651, 7.166], [1.554, 6.271, 7.173], [-1.555, 6.277, 7.178], [1.544, 2.694, 7.743], [-6.221, 10.752, 7.74], [-3.106, 10.754, 7.734], [-1.557, 8.072, 7.764], [1.548, 8.065, 7.76], [3.105, 5.379, 7.77], [-0.001, 5.38, 7.76], [-4.657, 8.064, 7.764], [1.534, 2.685, 9.651], [-1.57, 8.085, 9.667], [-3.111, 5.368, 9.657], [-6.218, 10.748, 9.65], [-3.112, 10.763, 9.638], [3.114, 5.369, 9.686], [-4.659, 8.076, 9.677], [0.003, 5.37, 9.664], [1.545, 0.89, 10.135], [-1.558, 6.28, 10.198], [3.095, 3.569, 10.208], [-0.005, 3.59, 10.229], [-1.561, 11.646, 10.188], [1.556, 6.27, 10.243], [-0.0, 8.958, 10.24], [-3.113, 8.98, 10.241], [3.01, 3.298, 12.116], [-1.552, 6.24, 12.099], [1.589, 6.155, 12.175], [-0.006, 9.001, 12.164], [-3.222, 9.335, 12.174], [-4.778, 11.608, 12.313], [0.261, 3.725, 12.431], [-1.682, 11.58, 12.37], [-3.078, 7.414, 13.856], [-0.081, 6.97, 14.049], [-1.957, 4.806, 14.142], [4.136, 3.558, 14.331], [-1.207, 9.436, 14.346], [1.589, 2.378, 14.386], [-4.586, 9.693, 14.476], [-2.644, 11.615, 14.989], [-0.356, 3.368, 15.899], [1.719, 4.924, 14.555], [-1.246, 5.888, 16.454], [1.121, 7.142, 16.703], [-3.937, 7.302, 16.523], [-1.48, 8.422, 17.046], [-3.761, 10.076, 17.164], [-1.443, 11.448, 17.289], [2.099, 2.258, 17.022], [-0.081, 0.669, 17.098], [2.457, 4.964, 17.291], [0.162, 4.698, 18.393], [-2.4, 6.204, 18.87], [0.085, 7.265, 19.446], [-0.385, 10.038, 19.264], [-2.78, 8.771, 19.542], [-5.38, 10.262, 19.607], [-2.952, 11.436, 19.572], [0.321, 2.159, 19.299], [2.607, 3.503, 19.542], [-1.894, 3.561, 19.901], [1.668, 4.695, 22.082], [-1.025, 5.664, 21.626], [1.191, 7.25, 21.93], [-1.162, 8.547, 21.838], [-3.496, 7.204, 21.739]]}}, {"contact_face": "(110)", "contact_strains_percent": [6.2, -4.8], "area_angstrom2": 50.1, "formula": "Al54Au26N54Zn11", "electron_barrier_eV": 3.36, "hole_barrier_eV": 2.25, "interface_energy_J_per_m2": 1.53, "rough_electron_barrier_at_the_opposite_face_eV": 2.22, "k_mesh": [6, 4, 1], "largest_force_eV_per_angstrom": 0.101, "relaxation_settled": true, "thickest_mixed_layer_angstrom": 0.0, "contact_atoms": 37, "contact_atoms_over_3.6_angstrom_from_the_semiconductors": 23, "structure_from_the_learned_potential": {"lattice_angstrom": [[4.659, 2.69, 0.0], [-4.659, 8.069, 0.0], [-0.724, 1.707, 35.449]], "species": ["Au", "Zn", "Au", "Zn", "Zn", "Au", "Au", "Au", "Au", "Au", "Au", "Al", "Al", "Al", "Al", "Al", "Al", "N", "N", "N", "N", "N", "N", "Al", "Al", "Al", "Al", "Al", "Al", "N", "N", "N", "N", "N", "N", "Al", "Al", "Al", "Al", "Al", "Al", "N", "N", "N", "N", "N", "N", "Al", "Al", "Al", "Al", "Al", "Al", "N", "N", "N", "N", "N", "N", "Al", "Al", "Al", "Al", "Al", "Al", "N", "N", "N", "N", "N", "N", "Al", "Al", "Al", "Al", "Al", "Al", "N", "N", "N", "N", "N", "N", "Al", "Al", "Al", "Al", "Al", "Al", "N", "N", "N", "N", "N", "N", "Al", "Al", "Al", "Al", "Al", "Al", "N", "N", "N", "N", "N", "N", "Al", "Al", "Al", "Al", "Al", "Al", "N", "N", "N", "N", "N", "N", "Zn", "Zn", "Zn", "Zn", "Au", "Au", "Au", "Au", "Au", "Au", "Au", "Au", "Zn", "Au", "Zn", "Au", "Au", "Au", "Au", "Zn", "Au", "Au", "Zn", "Au", "Au", "Au"], "cartesian_positions_angstrom": [[1.847, 5.079, -15.538], [-0.61, 3.951, -14.768], [1.665, 2.287, -15.013], [4.295, 3.218, -14.176], [-0.102, 8.39, -13.757], [-0.313, 5.92, -12.752], [-2.613, 4.58, -12.713], [0.073, 2.603, -12.597], [-3.075, 7.391, -12.577], [2.138, 4.466, -12.642], [-1.743, 9.824, -12.465], [-1.602, 8.103, -10.293], [-0.008, 10.716, -10.292], [1.555, 2.695, -10.255], [0.012, 5.406, -10.238], [3.122, 5.362, -10.289], [-3.077, 5.376, -10.257], [0.002, 8.93, -9.696], [1.508, 0.9, -9.65], [-1.549, 6.306, -9.677], [-0.003, 3.607, -9.677], [1.581, 6.273, -9.665], [3.122, 3.573, -9.664], [-0.002, 8.958, -7.75], [1.54, 0.896, -7.73], [-1.552, 6.288, -7.744], [-0.001, 3.59, -7.741], [1.564, 6.274, -7.738], [3.111, 3.582, -7.736], [-1.556, 8.075, -7.18], [-3.102, 5.38, -7.187], [0.001, 5.384, -7.185], [1.55, 2.692, -7.18], [-0.004, 10.746, -7.175], [-1.547, 2.686, -7.176], [1.555, 8.07, -5.266], [-1.552, 8.072, -5.263], [3.108, 5.378, -5.26], [0.0, 5.381, -5.265], [-0.001, -0.005, -5.26], [1.553, 2.69, -5.262], [0.002, 8.963, -4.688], [1.551, 0.895, -4.69], [1.554, 6.276, -4.692], [-1.553, 6.277, -4.691], [3.106, 3.585, -4.688], [0.0, 3.588, -4.69], [0.0, 8.966, -2.781], [1.553, 0.897, -2.781], [1.553, 6.276, -2.781], [-1.553, 6.276, -2.781], [3.106, 3.586, -2.781], [0.0, 3.586, -2.781], [1.553, 8.069, -2.193], [-1.553, 8.069, -2.193], [3.106, 5.38, -2.193], [0.0, 5.38, -2.193], [0.0, 0.0, -2.193], [1.553, 2.69, -2.193], [1.553, 8.069, -0.294], [-1.553, 8.069, -0.294], [3.106, 5.38, -0.294], [0.0, 5.38, -0.294], [0.0, 0.0, -0.294], [1.553, 2.69, -0.294], [0.0, 8.966, 0.294], [1.553, 0.897, 0.294], [1.553, 6.276, 0.294], [-1.553, 6.276, 0.294], [3.106, 3.586, 0.294], [0.0, 3.586, 0.294], [0.0, 8.966, 2.193], [1.553, 0.897, 2.193], [1.553, 6.276, 2.193], [-1.553, 6.276, 2.193], [3.106, 3.586, 2.193], [0.0, 3.586, 2.193], [1.553, 8.069, 2.781], [-1.553, 8.069, 2.781], [3.106, 5.38, 2.781], [0.0, 5.38, 2.781], [0.0, 0.0, 2.781], [1.553, 2.69, 2.781], [1.556, 8.068, 4.683], [-1.552, 8.07, 4.681], [3.106, 5.38, 4.683], [0.002, 5.381, 4.683], [0.001, 0.0, 4.682], [1.553, 2.689, 4.682], [0.001, 8.965, 5.269], [1.554, 0.896, 5.277], [1.554, 6.275, 5.279], [-1.552, 6.277, 5.272], [3.105, 3.585, 5.273], [-0.0, 3.587, 5.272], [-0.004, 3.59, 7.17], [0.003, 8.962, 7.164], [-1.55, 6.279, 7.17], [3.104, 3.585, 7.17], [1.555, 6.276, 7.183], [1.554, 0.899, 7.178], [3.112, 5.372, 7.769], [-0.004, 5.379, 7.768], [-3.103, 5.386, 7.761], [-0.001, 10.754, 7.761], [1.547, 2.695, 7.773], [-1.548, 8.072, 7.77], [-1.545, 2.685, 9.668], [0.001, 10.74, 9.646], [-0.007, 5.385, 9.673], [-3.09, 5.382, 9.662], [1.535, 2.706, 9.666], [-1.536, 8.063, 9.67], [1.56, 6.275, 10.167], [3.113, 3.566, 10.239], [-3.109, 8.968, 10.196], [-0.013, 3.595, 10.27], [-1.555, 6.282, 10.244], [0.013, 8.962, 10.255], [3.1, 3.493, 12.156], [-3.086, 8.926, 12.082], [-0.271, 3.869, 12.202], [0.235, 8.796, 12.182], [1.509, 6.29, 12.334], [-1.61, 6.307, 12.507], [1.34, 2.757, 13.94], [3.228, 4.973, 14.164], [-1.54, 8.769, 14.103], [-4.314, 8.066, 14.126], [0.326, 5.215, 14.57], [1.059, 7.946, 14.6], [-1.6, 6.64, 15.467], [-1.65, 4.039, 16.195], [3.057, 3.349, 16.269], [0.542, 2.24, 16.663], [-1.609, 8.904, 17.026], [-3.878, 7.453, 16.906], [-1.379, 6.052, 18.07], [0.736, 7.541, 17.362], [1.224, 4.858, 17.46], [-1.126, 3.195, 18.835], [1.093, 1.534, 19.172], [3.3, 3.101, 19.194], [-1.334, 8.324, 19.87], [-3.62, 6.94, 19.792]]}, "structure_relaxed_in_r2scan": {"lattice_angstrom": [[4.659, 2.69, 0.0], [-4.659, 8.069, 0.0], [-0.538, 1.444, 35.249]], "species": ["Au", "Zn", "Au", "Zn", "Zn", "Au", "Au", "Au", "Au", "Au", "Au", "Al", "Al", "Al", "Al", "Al", "Al", "N", "N", "N", "N", "N", "N", "Al", "Al", "Al", "Al", "Al", "Al", "N", "N", "N", "N", "N", "N", "Al", "Al", "Al", "Al", "Al", "Al", "N", "N", "N", "N", "N", "N", "Al", "Al", "Al", "Al", "Al", "Al", "N", "N", "N", "N", "N", "N", "Al", "Al", "Al", "Al", "Al", "Al", "N", "N", "N", "N", "N", "N", "Al", "Al", "Al", "Al", "Al", "Al", "N", "N", "N", "N", "N", "N", "Al", "Al", "Al", "Al", "Al", "Al", "N", "N", "N", "N", "N", "N", "Al", "Al", "Al", "Al", "Al", "Al", "N", "N", "N", "N", "N", "N", "Al", "Al", "Al", "Al", "Al", "Al", "N", "N", "N", "N", "N", "N", "Zn", "Zn", "Zn", "Zn", "Au", "Au", "Au", "Au", "Au", "Au", "Au", "Au", "Zn", "Au", "Zn", "Au", "Au", "Au", "Au", "Zn", "Au", "Au", "Zn", "Au", "Au", "Au"], "cartesian_positions_angstrom": [[1.331, 5.069, -15.404], [-0.985, 3.678, -14.923], [1.36, 2.31, -15.192], [4.621, 3.166, -13.77], [-0.039, 8.307, -13.338], [-0.153, 5.693, -12.733], [-2.511, 4.424, -12.664], [0.11, 2.808, -12.563], [-2.686, 7.179, -12.592], [2.348, 4.375, -12.695], [-1.912, 9.773, -12.537], [-1.607, 8.098, -10.314], [-0.013, 10.733, -10.266], [1.546, 2.703, -10.276], [0.013, 5.407, -10.226], [3.136, 5.376, -10.287], [-3.068, 5.384, -10.283], [-0.002, 8.937, -9.716], [1.507, 0.906, -9.658], [-1.546, 6.31, -9.657], [0.004, 3.616, -9.636], [1.585, 6.279, -9.655], [3.116, 3.579, -9.661], [-0.0, 8.959, -7.776], [1.542, 0.903, -7.751], [-1.552, 6.292, -7.752], [0.002, 3.595, -7.737], [1.567, 6.28, -7.748], [3.109, 3.588, -7.749], [-1.555, 8.083, -7.179], [-3.104, 5.387, -7.18], [0.003, 5.393, -7.171], [1.554, 2.694, -7.17], [-0.001, 10.748, -7.18], [-1.547, 2.689, -7.164], [1.553, 8.074, -5.269], [-1.552, 8.075, -5.27], [3.108, 5.38, -5.261], [0.001, 5.386, -5.264], [0.0, -0.004, -5.269], [1.554, 2.692, -5.264], [0.0, 8.966, -4.686], [1.552, 0.897, -4.689], [1.555, 6.28, -4.687], [-1.554, 6.281, -4.689], [3.108, 3.586, -4.686], [0.002, 3.591, -4.686], [0.0, 8.966, -2.781], [1.553, 0.897, -2.781], [1.553, 6.276, -2.781], [-1.553, 6.276, -2.781], [3.106, 3.586, -2.781], [0.0, 3.586, -2.781], [1.553, 8.069, -2.193], [-1.553, 8.069, -2.193], [3.106, 5.38, -2.193], [0.0, 5.38, -2.193], [0.0, 0.0, -2.193], [1.553, 2.69, -2.193], [1.553, 8.069, -0.294], [-1.553, 8.069, -0.294], [3.106, 5.38, -0.294], [0.0, 5.38, -0.294], [0.0, 0.0, -0.294], [1.553, 2.69, -0.294], [0.0, 8.966, 0.294], [1.553, 0.897, 0.294], [1.553, 6.276, 0.294], [-1.553, 6.276, 0.294], [3.106, 3.586, 0.294], [0.0, 3.586, 0.294], [0.0, 8.966, 2.193], [1.553, 0.897, 2.193], [1.553, 6.276, 2.193], [-1.553, 6.276, 2.193], [3.106, 3.586, 2.193], [0.0, 3.586, 2.193], [1.553, 8.069, 2.781], [-1.553, 8.069, 2.781], [3.106, 5.38, 2.781], [0.0, 5.38, 2.781], [0.0, 0.0, 2.781], [1.553, 2.69, 2.781], [1.557, 8.07, 4.684], [-1.551, 8.073, 4.683], [3.108, 5.382, 4.684], [0.004, 5.383, 4.684], [0.004, 0.003, 4.683], [1.554, 2.692, 4.683], [0.004, 8.969, 5.262], [1.556, 0.901, 5.274], [1.557, 6.277, 5.274], [-1.549, 6.28, 5.265], [3.108, 3.587, 5.267], [0.002, 3.589, 5.268], [0.002, 3.594, 7.172], [0.01, 8.968, 7.161], [-1.545, 6.284, 7.166], [3.11, 3.589, 7.167], [1.56, 6.278, 7.182], [1.56, 0.906, 7.181], [3.117, 5.374, 7.759], [0.0, 5.385, 7.757], [-3.096, 5.39, 7.747], [0.003, 10.758, 7.752], [1.555, 2.705, 7.765], [-1.54, 8.077, 7.753], [-1.54, 2.688, 9.666], [0.008, 10.747, 9.648], [-0.002, 5.398, 9.67], [-3.081, 5.389, 9.655], [1.546, 2.721, 9.67], [-1.523, 8.07, 9.658], [1.568, 6.282, 10.151], [3.126, 3.576, 10.245], [-3.095, 8.979, 10.161], [-0.009, 3.606, 10.249], [-1.551, 6.296, 10.225], [0.024, 8.967, 10.242], [3.162, 3.491, 12.175], [-3.04, 8.933, 12.043], [-0.345, 3.875, 12.166], [0.281, 8.782, 12.176], [1.573, 6.34, 12.323], [-1.576, 6.334, 12.491], [1.299, 2.77, 13.836], [3.179, 4.946, 14.219], [-1.527, 8.846, 14.076], [-4.278, 8.071, 14.021], [0.207, 5.176, 14.426], [0.979, 7.861, 14.653], [-1.702, 6.659, 15.341], [-1.636, 4.081, 16.269], [3.03, 3.501, 16.584], [0.546, 2.325, 16.583], [-1.652, 8.996, 16.966], [-3.941, 7.562, 16.804], [-1.428, 6.267, 17.939], [0.757, 7.683, 17.373], [0.998, 5.007, 17.158], [-1.454, 2.812, 18.844], [1.039, 1.348, 19.003], [3.366, 2.864, 19.547], [-1.527, 8.208, 19.979], [-3.681, 6.626, 19.633]]}}, {"contact_face": "(001)", "contact_strains_percent": [-5.1, -6.5], "area_angstrom2": 41.8, "formula": "Al45Au29N45Zn12", "electron_barrier_eV": 3.19, "hole_barrier_eV": 2.42, "interface_energy_J_per_m2": 1.39, "rough_electron_barrier_at_the_opposite_face_eV": 2.48, "k_mesh": [6, 4, 1], "largest_force_eV_per_angstrom": 0.094, "relaxation_settled": true, "thickest_mixed_layer_angstrom": 0.0, "contact_atoms": 41, "contact_atoms_over_3.6_angstrom_from_the_semiconductors": 31, "structure_from_the_learned_potential": {"lattice_angstrom": [[4.659, 2.69, 0.0], [-6.212, 5.38, 0.0], [4.441, -1.281, 39.781]], "species": ["Au", "Au", "Au", "Zn", "Zn", "Au", "Au", "Au", "Au", "Au", "Al", "Al", "Al", "Al", "Al", "N", "N", "N", "N", "N", "Al", "Al", "Al", "Al", "Al", "N", "N", "N", "N", "N", "Al", "Al", "Al", "Al", "Al", "N", "N", "N", "N", "N", "Al", "Al", "Al", "Al", "Al", "N", "N", "N", "N", "N", "Al", "Al", "Al", "Al", "Al", "N", "N", "N", "N", "N", "Al", "Al", "Al", "Al", "Al", "N", "N", "N", "N", "N", "Al", "Al", "Al", "Al", "Al", "N", "N", "N", "N", "N", "Al", "Al", "Al", "Al", "Al", "N", "N", "N", "N", "N", "Al", "Al", "Al", "Al", "Al", "N", "N", "N", "N", "N", "Zn", "Zn", "Zn", "Zn", "Au", "Au", "Au", "Au", "Au", "Au", "Zn", "Au", "Zn", "Au", "Au", "Au", "Au", "Au", "Zn", "Zn", "Au", "Au", "Au", "Au", "Au", "Au", "Zn", "Zn", "Au", "Au", "Au"], "cartesian_positions_angstrom": [[2.482, 2.291, -15.545], [0.146, 0.938, -15.534], [0.371, 5.783, -15.152], [0.272, 3.248, -14.292], [-1.77, 6.788, -13.966], [-3.996, 4.859, -12.732], [2.181, 2.248, -12.672], [-1.187, 4.607, -12.581], [1.738, 4.99, -12.603], [-0.239, 1.054, -12.628], [0.003, 5.357, -10.306], [-1.569, 2.683, -10.295], [-3.112, 5.362, -10.287], [0.003, 0.045, -10.224], [1.576, 2.682, -10.201], [-1.554, 6.294, -9.734], [-0.002, 3.565, -9.686], [-3.117, 3.58, -9.668], [-4.64, 6.269, -9.637], [3.107, 3.602, -9.623], [-1.552, 6.278, -7.768], [-0.007, 3.584, -7.748], [-3.109, 3.584, -7.747], [-4.652, 6.274, -7.721], [3.106, 3.594, -7.715], [-0.006, 5.379, -7.193], [-3.094, 5.379, -7.184], [-1.551, 8.062, -7.179], [1.547, 2.692, -7.174], [-1.555, 2.697, -7.17], [-3.1, 5.379, -5.265], [-1.553, 2.694, -5.258], [-0.002, 5.38, -5.269], [0.001, -0.005, -5.261], [1.55, 2.691, -5.258], [1.554, 0.895, -4.692], [-3.109, 3.586, -4.69], [-1.552, 6.274, -4.688], [3.106, 3.586, -4.692], [-0.001, 3.588, -4.688], [1.553, 0.897, -2.781], [-3.106, 3.586, -2.781], [-1.553, 6.276, -2.781], [3.106, 3.586, -2.781], [0.0, 3.586, -2.781], [-3.106, 5.38, -2.193], [-1.553, 2.69, -2.193], [0.0, 5.38, -2.193], [0.0, 0.0, -2.193], [1.553, 2.69, -2.193], [-3.106, 5.38, -0.294], [-1.553, 2.69, -0.294], [0.0, 5.38, -0.294], [0.0, 0.0, -0.294], [1.553, 2.69, -0.294], [1.553, 0.897, 0.294], [-3.106, 3.586, 0.294], [-1.553, 6.276, 0.294], [3.106, 3.586, 0.294], [0.0, 3.586, 0.294], [1.553, 0.897, 2.193], [-3.106, 3.586, 2.193], [-1.553, 6.276, 2.193], [3.106, 3.586, 2.193], [0.0, 3.586, 2.193], [-3.106, 5.38, 2.781], [-1.553, 2.69, 2.781], [0.0, 5.38, 2.781], [0.0, 0.0, 2.781], [1.553, 2.69, 2.781], [-3.106, 5.38, 4.678], [-1.551, 2.689, 4.684], [0.0, 5.38, 4.681], [0.001, -0.001, 4.679], [1.554, 2.69, 4.681], [1.553, 0.894, 5.274], [-3.107, 3.589, 5.27], [-1.555, 6.276, 5.275], [3.108, 3.583, 5.275], [0.003, 3.587, 5.274], [-4.658, 6.275, 7.171], [0.003, 3.586, 7.175], [-3.109, 3.592, 7.165], [-1.554, 6.278, 7.173], [3.107, 3.582, 7.174], [-1.547, 8.067, 7.78], [1.556, 2.682, 7.77], [-1.56, 2.689, 7.744], [-3.107, 5.384, 7.78], [-0.0, 5.386, 7.762], [0.01, -0.002, 9.677], [1.556, 2.685, 9.671], [-1.558, 2.691, 9.63], [-3.106, 5.383, 9.676], [0.003, 5.382, 9.657], [3.113, 3.591, 10.215], [-1.549, 6.271, 10.261], [-0.009, 3.585, 10.158], [1.555, 0.896, 10.289], [-3.103, 3.587, 10.234], [3.161, 3.753, 12.137], [-1.462, 6.143, 12.194], [-3.021, 3.552, 12.176], [1.565, 0.997, 12.246], [-0.142, 3.507, 12.337], [3.251, 1.975, 13.951], [-4.575, 4.362, 14.05], [1.707, 4.522, 14.116], [-1.698, 4.682, 14.445], [0.29, 1.786, 14.46], [0.384, 4.162, 16.302], [0.07, -0.301, 16.352], [-3.672, 5.956, 16.093], [-1.657, 2.546, 16.422], [2.226, 2.787, 17.557], [-1.643, 5.194, 17.643], [-3.929, 3.772, 17.696], [-0.063, 1.551, 18.486], [-1.241, 7.169, 19.449], [-1.985, 3.105, 19.467], [2.497, 0.737, 19.467], [0.532, 4.152, 19.466], [3.017, 3.301, 20.662], [-3.962, 3.798, 21.201], [-1.632, 5.148, 21.206], [0.734, 1.961, 21.332], [0.529, 4.153, 22.74], [-3.697, 6.121, 22.852], [-1.716, 2.645, 22.606], [4.734, 2.266, 22.706], [2.466, 3.062, 24.317]]}, "structure_relaxed_in_r2scan": {"lattice_angstrom": [[4.659, 2.69, 0.0], [-6.212, 5.38, 0.0], [4.4, -1.197, 39.678]], "species": ["Au", "Au", "Au", "Zn", "Zn", "Au", "Au", "Au", "Au", "Au", "Al", "Al", "Al", "Al", "Al", "N", "N", "N", "N", "N", "Al", "Al", "Al", "Al", "Al", "N", "N", "N", "N", "N", "Al", "Al", "Al", "Al", "Al", "N", "N", "N", "N", "N", "Al", "Al", "Al", "Al", "Al", "N", "N", "N", "N", "N", "Al", "Al", "Al", "Al", "Al", "N", "N", "N", "N", "N", "Al", "Al", "Al", "Al", "Al", "N", "N", "N", "N", "N", "Al", "Al", "Al", "Al", "Al", "N", "N", "N", "N", "N", "Al", "Al", "Al", "Al", "Al", "N", "N", "N", "N", "N", "Al", "Al", "Al", "Al", "Al", "N", "N", "N", "N", "N", "Zn", "Zn", "Zn", "Zn", "Au", "Au", "Au", "Au", "Au", "Au", "Zn", "Au", "Zn", "Au", "Au", "Au", "Au", "Au", "Zn", "Zn", "Au", "Au", "Au", "Au", "Au", "Au", "Zn", "Zn", "Au", "Au", "Au"], "cartesian_positions_angstrom": [[2.59, 1.993, -15.506], [0.193, 0.746, -15.538], [0.406, 5.797, -15.242], [0.4, 3.176, -14.362], [-1.636, 6.771, -13.763], [-3.865, 4.884, -12.741], [2.258, 2.266, -12.652], [-1.051, 4.484, -12.572], [1.77, 4.989, -12.611], [-0.161, 1.091, -12.623], [-0.015, 5.361, -10.313], [-1.584, 2.699, -10.303], [-3.138, 5.375, -10.293], [-0.023, 0.059, -10.245], [1.56, 2.684, -10.227], [-1.574, 6.303, -9.735], [-0.01, 3.57, -9.676], [-3.135, 3.591, -9.664], [-4.663, 6.276, -9.627], [3.085, 3.615, -9.621], [-1.564, 6.285, -7.788], [-0.014, 3.587, -7.76], [-3.119, 3.59, -7.76], [-4.663, 6.279, -7.734], [3.094, 3.601, -7.73], [-0.017, 5.385, -7.188], [-3.104, 5.385, -7.177], [-1.562, 8.068, -7.172], [1.54, 2.697, -7.164], [-1.565, 2.703, -7.164], [-3.106, 5.382, -5.27], [-1.559, 2.697, -5.263], [-0.008, 5.384, -5.275], [-0.004, -0.002, -5.266], [1.546, 2.694, -5.262], [1.55, 0.898, -4.687], [-3.114, 3.589, -4.686], [-1.557, 6.278, -4.683], [3.103, 3.59, -4.686], [-0.005, 3.592, -4.683], [1.553, 0.897, -2.781], [-3.106, 3.586, -2.781], [-1.553, 6.276, -2.781], [3.106, 3.586, -2.781], [0.0, 3.586, -2.781], [-3.106, 5.38, -2.193], [-1.553, 2.69, -2.193], [0.0, 5.38, -2.193], [0.0, 0.0, -2.193], [1.553, 2.69, -2.193], [-3.106, 5.38, -0.294], [-1.553, 2.69, -0.294], [0.0, 5.38, -0.294], [0.0, 0.0, -0.294], [1.553, 2.69, -0.294], [1.553, 0.897, 0.294], [-3.106, 3.586, 0.294], [-1.553, 6.276, 0.294], [3.106, 3.586, 0.294], [0.0, 3.586, 0.294], [1.553, 0.897, 2.193], [-3.106, 3.586, 2.193], [-1.553, 6.276, 2.193], [3.106, 3.586, 2.193], [0.0, 3.586, 2.193], [-3.106, 5.38, 2.781], [-1.553, 2.69, 2.781], [0.0, 5.38, 2.781], [0.0, 0.0, 2.781], [1.553, 2.69, 2.781], [-3.104, 5.381, 4.68], [-1.549, 2.69, 4.687], [0.002, 5.38, 4.683], [0.002, -0.0, 4.682], [1.557, 2.69, 4.682], [1.555, 0.896, 5.27], [-3.105, 3.59, 5.267], [-1.552, 6.276, 5.273], [3.11, 3.584, 5.275], [0.006, 3.587, 5.27], [-4.653, 6.277, 7.169], [0.009, 3.587, 7.172], [-3.104, 3.593, 7.166], [-1.547, 6.277, 7.175], [3.113, 3.581, 7.181], [-1.537, 8.067, 7.774], [1.558, 2.682, 7.768], [-1.552, 2.694, 7.734], [-3.104, 5.386, 7.771], [0.007, 5.382, 7.755], [0.021, -0.005, 9.682], [1.558, 2.685, 9.681], [-1.548, 2.7, 9.625], [-3.103, 5.385, 9.676], [0.012, 5.376, 9.66], [3.121, 3.594, 10.176], [-1.541, 6.267, 10.242], [0.0, 3.584, 10.175], [1.564, 0.896, 10.302], [-3.099, 3.59, 10.216], [3.214, 3.811, 12.08], [-1.451, 6.07, 12.168], [-2.971, 3.587, 12.156], [1.577, 0.994, 12.27], [-0.197, 3.491, 12.374], [3.351, 2.067, 13.882], [-4.608, 4.28, 14.038], [1.773, 4.536, 14.035], [-1.78, 4.684, 14.428], [0.49, 1.849, 14.528], [0.407, 4.108, 16.182], [0.039, -0.244, 16.37], [-3.714, 6.021, 16.032], [-1.618, 2.47, 16.381], [2.199, 2.802, 17.555], [-1.638, 5.169, 17.436], [-3.908, 3.714, 17.483], [-0.071, 1.611, 18.533], [-1.198, 7.095, 19.287], [-2.063, 3.175, 19.444], [2.521, 0.623, 19.308], [0.513, 4.205, 19.504], [3.001, 3.159, 20.478], [-4.048, 3.971, 21.258], [-1.64, 5.192, 21.136], [0.814, 1.752, 21.314], [0.488, 4.067, 22.541], [-3.896, 6.083, 23.308], [-1.756, 2.578, 22.281], [4.485, 2.182, 22.701], [2.401, 3.31, 24.318]]}}], "notes_on_the_results": {"notes": ["the search could add or remove atoms at the chemical potentials given, as if from a reservoir, and the interface energy includes what that gained; had the two crystals been their only source, with pure elements left over, the same cells would give 1.59 J/m², or less if those elements reacted in turn"]}, "run_times": ["structure search with the learned potential PET-MAD, 3 runs (131 to 201 atoms): 779 to 1,033 s each on 16 vCPUs (AMD EPYC).", "r²SCAN relaxation in our DFT code, 3 runs (131 to 201 atoms): 308 to 1,651 s each on 16 vCPUs (AMD EPYC, Intel Xeon).", "r²SCAN single point in our DFT code (201 atoms): 1,054 s on 16 vCPUs (AMD EPYC).", "r²SCAN single point in our DFT code, 2 runs (131 to 145 atoms): 243 to 263 s each on 16 vCPUs (Intel Xeon)."]}